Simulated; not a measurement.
{"formula": "Cr3C2", "space_group": "Pnma", "property": "the elastic constants, and the bulk, shear and Young's moduli, in a hybrid", "method": {"name": "small strains in a hybrid, starting from the crystal as relaxed in B3LYP", "program": "dft", "run_in": "B3LYP", "in_general": "The crystal is strained slightly along each independent direction, in the hybrid that relaxed it and its own magnetic order. Each cell's atoms are relaxed on a coarse k-mesh, and r²SCAN's change of stress on a fine one corrects for that, except in a magnetic or correlated insulator, or where a strain nearly closes r²SCAN's gap. The moduli are Hill's means at 0 K. The DFT code relaxes the crystal and each strained cell's atoms, and gives the stresses. Our own scripts combine them and fit the constants.", "caveats": ["Those differ slightly, which adds to the error of any difference between the runs, and can by itself fail a check."]}, "caution": "Some of these results are doubtful; see the notes after them.", "structure": {"cell": {"a": 5.699, "b": 2.808, "c": 11.81}, "sites": [["Cr", "4c", 0.043, 0.25, 0.0965], ["Cr", "4c", 0.1645, 0.25, 0.7288], ["Cr", "4c", 0.364, 0.25, 0.9283], ["C", "4c", 0.1096, 0.25, 0.2941], ["C", "4c", 0.2214, 0.25, 0.5462]], "relaxed_in": "B3LYP", "starting_structure": "a measured one from the Crystallography Open Database"}, "values": {"bulk_modulus_in_GPa": null, "shear_modulus_in_GPa": null, "Young's_modulus_in_GPa": null}, "notes_on_the_results": {"notes": ["There are no reliable elastic constants in B3LYP. A strained cell lies 30.1 meV per atom higher than it would if its stress were linear in the strain, so the stresses give no reliable elastic constants. That can happen where a strain lets an open shell's orbitals or spins settle into another state, or where the crystal is near an instability.", "A linear fit to the stresses all the same gives, in GPa, C₁₁ = 38.2, C₁₂ = 37.1, C₁₃ = 85.4, C₂₂ = 566, C₂₃ = 52.6, C₃₃ = 347, C₄₄ = 165, C₅₅ = 109, C₆₆ = 180 (atoms relaxed under strains of about 2%, x along a and y in the plane of a and b). Hill's mean of those gives a bulk modulus of 86.1 GPa and a shear modulus of 89.4 GPa. These numbers may be far off, and don't count as results."]}, "run_times": {"this_calculation": ["r²SCAN relaxation in a fixed cell for the elastic constants, 7 runs (20 atoms, 1,000 k-points, spin-polarised): from 15 min (6 steps) to 35 min (7 steps) on 16 vCPUs, summing to 2.9 h.", "B3LYP relaxation in a fixed cell for the elastic constants, 7 runs (20 atoms, 24 k-points, spin-polarised): from 16 min (7 steps) to 83 min (25 steps) on 16 vCPUs, summing to 5.6 h.", "r²SCAN single point for the elastic constants, 13 runs (20 atoms, spin-polarised): from 16 s (24 k-points) to 71 s (30 k-points) on 4 vCPUs, summing to 8.2 min.", "r²SCAN single point for the elastic constants, 7 runs (20 atoms, 1,000 k-points, spin-polarised): 2.7 to 13 min each on 16 vCPUs, summing to 44 min.", "B3LYP single point for the elastic constants, 6 runs (20 atoms, 30 k-points, spin-polarised): 12 to 16 min each on 16 vCPUs, summing to 84 min.", "Together these used 170 vCPU-hours."]}}